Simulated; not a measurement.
{"formula": "Sc3HfPt4", "space_group": "Pmmm", "property": "plasma frequency and Fermi velocity", "method": {"name": "r²SCAN", "program": "The DFT code and BoltzTraP2 26.3.1", "known_error": "In our tests on 28 metals, its plasma frequencies missed the measured ones by 13% in the median and were mostly too high, most of all in the magnets Fe and FeSn, at 1.7 and 2.6 times the measured."}, "notes": ["BoltzTraP2 interpolated the bands from 4360 irreducible k-points. The sums over the Fermi surface are at 300 K, without spin–orbit coupling. The plasma frequency is Drude's, unscreened. All electrons are taken to have one mean free path λ, which isn't calculated. Correlations that make electrons heavier are left out."], "structure": {"cell": {"a": 3.295, "b": 4.654, "c": 9.365}, "sites": [["Sc", "1a", 0, 0, 0], ["Sc", "2r", 0, 0.5, 0.2452], ["Hf", "1c", 0, 0, 0.5], ["Pt", "1f", 0.5, 0.5, 0], ["Pt", "1h", 0.5, 0.5, 0.5], ["Pt", "2s", 0.5, 0, 0.2607]], "relaxed_in": "r²SCAN", "starting_structure": "a calculated one from the Alexandria database"}, "values": {"plasma_frequency_eV": 5.72, "rms_fermi_velocity_1e5_m_per_s": 6.0, "resistivity_times_mean_free_path_1e-16_ohm_m2": 9.65, "lowest_plasma_frequency_eV": 4.91, "highest_plasma_frequency_eV": 6.67, "resistivity_times_mean_free_path_along_best_axis_1e-16_ohm_m2": 7.57, "resistivity_times_mean_free_path_along_worst_axis_1e-16_ohm_m2": 12.1}, "ground_state": {"method": "r²SCAN", "program": "dft", "energy_above_hull_meV_per_atom": 58, "magnetic_order": "none"}, "notes_on_the_results": {"notes": ["The plasma frequency is 6.67 eV along a, 5.44 along b and 4.91 along c, with a root mean square of 5.72. On their own k-mesh, these sums have 0.62 states per eV and atom at the Fermi level.", "The resistivity times λ is 7.57 × 10⁻¹⁶ Ω m² along a, 10.4 along b and 12.1 along c, with a harmonic mean of 9.65."]}, "run_times": {"this_property": ["r²SCAN single point with band energies (8 atoms, 288 k-points, bands at 107 k-points): 24 s on 4 vCPUs (AMD EPYC).", "r²SCAN single point with band energies, 12 runs (8 atoms, 288 k-points): from 10 s (bands at 249 k-points) to 22 s (bands at 1,090 k-points) on 16 vCPUs (AMD EPYC), summing to 3.2 min.", "BoltzTraP2, band interpolation and Boltzmann transport, 4 runs (8 atoms, 7 bands): from 9 s (600 irreducible k-points) to 23 s (1,624 irreducible k-points) on 4 vCPUs (AMD EPYC), summing to 54 s.", "BoltzTraP2, band interpolation and Boltzmann transport (8 atoms, 7 bands, 4,360 irreducible k-points): 70 s on 32 vCPUs (AMD EPYC).", "Together these used 93 vCPU-minutes."]}}